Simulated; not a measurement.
{"formula": "AgTe2Se", "space_group": "R3m", "property": "relaxed structure and formation energy", "method": {"name": "r²SCAN+rVV10", "program": "dft"}, "notes": ["A learned potential took the relaxation's first steps, and DFT finished it. No distortion of lower symmetry was looked for, except any that an order of spins or orbitals brings, so the crystal may be unstable against one.", "The values with spin–orbit coupling rest on a further run, with no atom moved. All the others leave it out.", "The hull is built from a list of measured and predicted phases of these elements, in the same method. Most of those were relaxed by a learned potential and then loosely by DFT, which in a few left the potential's cell as it was.", "In our tests the cohesive energies of 22 transition metals missed by 0.4 eV per atom on average, and a compound carries its elements' errors in proportion.", "The states at the Fermi level are averaged over about 0.1 eV.", "A label such as Te1 counts that element's sites, in the structure's order.", "The formation energy is relative to fcc Ag, trigonal Te and trigonal Se."], "structure": {"cell": {"a": 4.167, "c": 20.316}, "sites": [["Ag", "3a", 0, 0, 0], ["Te", "3a", 0, 0, 0.2511], ["Te", "3a", 0, 0, 0.4899], ["Se", "3a", 0, 0, 0.7326]], "relaxed_in": "r²SCAN+rVV10", "before_relaxation": {"source": "a calculated one from the Alexandria database", "space_group": "R3m", "cell": {"a": 4.255, "c": 20.141}, "sites": [["Ag", "3a", 0, 0, 0], ["Te", "3a", 0, 0, 0.2497], ["Te", "3a", 0, 0, 0.4896], ["Se", "3a", 0, 0, 0.7357]]}}, "values": {"formation_energy_eV_per_atom": 0.044, "energy_above_hull_meV_per_atom": 98, "cohesive_energy_eV_per_atom": 2.68, "band_gap_eV": 0.0, "states_at_fermi_level_per_eV_per_atom": 0.66, "unenhanced_sommerfeld_coefficient_mJ_per_K2_per_mol_of_atoms": 1.55, "density_g_per_cm3": 7.21, "volume_Å3_per_atom": 25.46, "magnetic_order": "none", "formation_energy_with_spin_orbit_eV_per_atom": 0.041, "band_gap_with_spin_orbit_eV": 0.0, "states_at_fermi_level_with_spin_orbit_per_eV_per_atom": 0.66, "dimensions_of_bonding": 3, "is_polar": true, "nearest_neighbours_Å": {"Ag–Se": 2.75, "Ag–Te": 2.93, "Te–Se": 3.03}, "neighbours": {"Ag": "3 Se at 2.75 Å and 3 Te at 2.93 Å [AgSe₃Te₃ octahedron, angles 85 to 98°]", "Te1": "3 Ag at 2.93 Å and 3 Te at 3.08 Å", "Te2": "3 Se at 3.03 Å and 3 Te at 3.08 Å", "Se": "3 Ag at 2.75 Å and 3 Te at 3.03 Å"}, "lowest_mixture_of_other_formulas": [{"formula": "Ag2Se", "space_group": "P2_12_12_1", "share_of_atoms": 0.375, "formation_energy_eV_per_atom": -0.125, "structure_is_from": "the Materials Project"}, {"formula": "Te2Se", "space_group": "C2", "share_of_atoms": 0.375, "formation_energy_eV_per_atom": -0.019, "structure_is_from": "our own calculations"}, {"formula": "Te", "share_of_atoms": 0.25}], "energy_above_that_mixture_meV_per_atom": 98}, "notes_on_the_results": {"notes": ["Through its 3 Se, Ag shares edges with 3 Te, and corners with 6 Ag (Ag–Se–Ag 98°) and 3 Te. Through its 3 Se, Te2 shares edges with 3 Ag, and corners with 3 Ag and 6 Te (Te–Se–Te 87°).", "Another structure of this formula, one from Alexandria in space group I4mm, lies 59 meV per atom below the crystal. That structure has a formation energy of −0.015 eV per atom and 25.7 Å³ per atom, and is listed with 4 atoms in its primitive cell. On its own mesh of k-points, that structure's gap is zero in r²SCAN+rVV10.", "No lower state came from starting with parallel or opposed spins."], "on_the_method": {"known_error": "On compounds with a large volume per atom in our tests, it missed measured formation enthalpies by 0.06 eV per atom and volumes by 1.7% on average. Its competing phases and elements may have used any of our builds. Put on one zero, their energies agreed within 0.13 meV per atom in nine of ten, but about one magnetic run in fifty ended in another state."}}, "run_times": {"relaxation_and_ground_state": ["The learned potential PET-MAD, first guess at the structure, which DFT may not use (4 atoms): 15 s on 4 vCPUs (AMD EPYC).", "r²SCAN+rVV10 single point, 7 runs: from 6 s (4 atoms, 338 k-points, light settings) to 24 s (8 atoms, 169 k-points, spin-polarised, light settings) on 4 vCPUs (Intel Xeon), summing to 96 s.", "r²SCAN+rVV10 single point, 2 runs (8 atoms, 196 k-points, spin-polarised, light settings): 6 to 14 s each on 16 vCPUs.", "r²SCAN+rVV10 relaxation (4 atoms, 392 k-points, 8 steps): 39 s on 4 vCPUs (Intel Xeon).", "r²SCAN+rVV10 relaxation (4 atoms, 2,048 k-points, 7 steps): 47 s on 16 vCPUs (Intel Xeon).", "r²SCAN+rVV10 single point with band energies (4 atoms, 500 k-points, bands at 213 k-points): 24 s on 4 vCPUs (Intel Xeon).", "r²SCAN+rVV10 single point with density of states (4 atoms, 1,372 k-points): 30 s on 4 vCPUs (Intel Xeon).", "r²SCAN+rVV10+SOC single point with density of states (4 atoms, 1,372 k-points): 29 s on 16 vCPUs (Intel Xeon).", "Together these used 39 vCPU-minutes."]}}